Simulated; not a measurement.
{"formula": "Ti3PS3", "space_group": "I4_132", "property": "band gap", "method": {"name": "HSE06, without phonons or spin–orbit coupling, but for the values that name the coupling", "program": "dft", "known_error": "In our tests on 27 semiconductors to which it gave under 1 eV, HSE06 missed the measured gap by 0.2 eV on average."}, "notes": ["HSE06's band edges were sought on its k-mesh, at points where the ground state's bands lie at or near their edges, and where its own levels pointed to a narrower gap. So a place that symmetry doesn't fix is usually taken from those bands, and is only rough.", "The change that spin–orbit coupling makes to the gap is from HSE06 made self-consistent with it.", "Coordinates of k are in the reciprocal axes of the conventional cell."], "values": {"band_gap_eV": 0.18, "gap_type": "indirect", "valence_top_at": "near k = (0.37, 0.12, 0)", "conduction_bottom_at": "near k = (0.5, 0.37, 0.37)", "least_direct_gap_eV": 0.38, "least_direct_gap_at": "near k = (0.58, 0.42, 0.03)", "band_gap_with_spin_orbit_eV": 0.13, "valence_top_with_spin_orbit_at": "near k = (0.35, 0, 0)", "conduction_bottom_with_spin_orbit_at": "near k = (0.58, 0.42, 0.42)", "least_direct_gap_with_spin_orbit_eV": 0.36}, "structure": {"cell": {"a": 9.856}, "sites": [["Ti", "24g", 0.125, 0.1203, 0.3703], ["P", "8a", 0.125, 0.125, 0.125], ["S", "24h", 0.125, 0.3748, 0.8752]], "relaxed_in": "r²SCAN", "starting_structure": "a calculated one from the Alexandria database"}, "ground_state": {"method": "r²SCAN", "program": "dft", "energy_above_hull_meV_per_atom": 51, "band_gap_eV": 0.0, "magnetic_order": "none"}, "notes_on_the_results": {"notes": ["At their nearest, the two edges' k-points lie 0.30 Å⁻¹ apart."]}, "run_times": {"this_property": ["HSE06 single point with band energies, 11 runs (28 atoms): from 54 s (2×2×2 k-mesh, bands at 5 k-points) to 4.0 min (2×2×2 k-mesh, bands at 19 k-points) on 16 vCPUs (Intel Xeon), summing to 24 min.", "HSE06 single point, 3 runs (28 atoms): from 9 s (2×2×2 k-mesh) to 94 s (32 k-points) on 16 vCPUs, summing to 2.7 min.", "r²SCAN+SOC single point with band energies (28 atoms, 4×4×4 k-mesh, with a search for the band edges over many further k-points): 54 s on 16 vCPUs (Intel Xeon).", "HSE06+SOC single point with band energies, 3 runs (28 atoms, 3×3×3 k-mesh): from 22 min (bands at 5 k-points) to 51 min (bands at 12 k-points) on 16 vCPUs (Intel Xeon), summing to 1.9 h.", "Together these used 39 vCPU-hours."]}}